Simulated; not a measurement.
{"formula": "Na2PdCl5", "space_group": "Cmcm", "property": "band gap", "method": {"name": "HSE06, without phonons or spin–orbit coupling", "program": "dft", "known_error": "In our tests HSE06 closed several narrow gaps, of up to 0.3 eV, and an optical one of 0.75 eV. A zero can also be false where the real crystal has a lower symmetry."}, "notes": ["The calculation keeps the crystal's symmetry, so it could miss a gap that needs orbitals or charges to order, or atoms to pair."], "caution": "The crystal's structure or ground state is in some doubt; see the notes after the results.", "values": {"band_gap_eV": 0.0}, "structure": {"cell": {"a": 5.227, "b": 12.651, "c": 12.08}, "sites": [["Na", "8f", 0, 0.163, 0.0776], ["Pd", "4c", 0, 0.816, 0.25], ["Cl", "4c", 0, 0.3104, 0.25], ["Cl", "8f", 0, 0.0547, 0.6162], ["Cl", "8f", 0, 0.3133, 0.6099]], "relaxed_in": "r²SCAN+rVV10", "starting_structure": "a calculated one from the Open Quantum Materials Database"}, "ground_state": {"method": "r²SCAN+rVV10", "program": "dft", "energy_above_hull_meV_per_atom": 40, "band_gap_eV": 0.0, "magnetic_order": "none"}, "notes_on_the_results": {"notes": ["The remaining notes are on the crystal's structure and ground state.", "In our runs, under 1% of the halogen-rich crystals that began from a measured structure were metals without moments. So the real crystal may distort, split its valences or take moments, and have a gap, though HSE06 seldom opened one in such a metal's own structure."]}, "run_times": {"this_property": ["HSE06 single point with band energies (16 atoms, 75 k-points, bands at 9 k-points): 25 s on 32 vCPUs (Intel Xeon).", "HSE06 single point (16 atoms, 75 k-points): 26 s on 32 vCPUs (AMD EPYC).", "Together these used 27 vCPU-minutes."]}}